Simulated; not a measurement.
{"material": "NbSi₂ on AlN(0001)", "family": "contacts to nitride semiconductors", "design": {"semiconductor": "AlN", "face": "(0001)", "contact": "NbSi2"}, "name": "NbSi₂ on AlN(0001)", "semiconductor": "AlN", "semiconductor_face": "(0001)", "contact": "NbSi2", "contact_structure": "CrSi₂ type", "contact_space_group": "P6_222", "spin": "none, so any magnetic order is left out", "terminating_element": null, "segregated_element": null, "method": "Periodic cells of alternating semiconductor and contact, each with two interfaces and its own orientation of the contact, which takes the strain. The learned potential PET-MAD chose each cell's endings and arrangement. Our DFT code then relaxed all but the semiconductor's middle in r²SCAN (PAW, 480 eV). A barrier joins r²SCAN's Fermi level to the bulk's HSE06 band edges through the electrostatic potential in that middle, with spin–orbit coupling in the valence edge. It is the named face's, and the interface energy is the mean of that face's and the opposite one's. The interface energy is against the bulk semiconductor and the strained contact, whose strain energy is the learned potential's, at the chemical potentials given, which are in the middle of any range that is left free, and against the pure element for any added atoms. That with no reservoir has each cell at the potentials that favour it least, of those that the two crystals allow. A relaxation has settled once its forces are under 0.12 eV/Å and the next step promises under 0.03 eV, or once they are under 0.35 eV/Å and two steps have gained under 0.03 eV.", "check_against_measurements": {"summary": "This method failed its comparison with measurements on such contacts. Against published electron barriers of 13 contacts on GaN and AlN, it was 1.16 eV off (root mean square), though studies of n-type and p-type layers differ by more than that among themselves. Within one study, the difference between two contacts was 1.00 eV off, which is worse than the 0.42 eV of predicting none. AlGaN₂, BN, most compounds and interface energies are unchecked. That comparison came before the search was made to favour stoichiometric faces, and a rerun of most of its cases was still worse than predicting none. The calculated gaps of GaN and AlN are 3.15 and 5.61 eV, against a measured 3.43 (Liu et al., MRS Proceedings) and 6.02 (Physical Review B 82, 075208, 2010). So these values are this method's, and aren't known to be a real contact's.", "properties": {}}, "notes": ["on this polar face the barrier is rough, as the potential's slope in the semiconductor's middle is followed in a straight line to the face", "every interface is clean and at 0 K; the search lets the outer 3 to 4 Å of each crystal mix, which for a reactive metal can take up most or all of the contact, as that may be only 11 Å thick", "the search is short and can miss the lowest arrangement, and the barriers have no image lowering or band bending", "the k-mesh is shifted to leave out the zone's centre, so states at a band's very edge aren't sampled; a negative barrier means that the Fermi level lies in the band, and its size is rough", "VASP supplied the band edges' small steps from the k-mesh to the true extrema, and the spin–orbit shift", "in choosing the cells, any more or less N than a stoichiometric face has was priced at whichever end of the semiconductor's range of chemical potentials favours it least", "the search could add or remove outer atoms, so the element that meets the contact needn't be the one that usually ends this face"], "electron_barrier_eV": 2.66, "hole_barrier_eV": 2.95, "hse06_band_gap_eV": 5.61, "interface_energy_J_per_m2": 2.8, "interface_energy_with_no_reservoir_J_per_m2": 2.89, "values_are": "means over the cells", "cells_without_a_result": 0, "barrier_standard_error_eV": 0.16, "barrier_standard_error_is": "from the 0.27 eV by which such a contact's cells usually scatter", "chemical_potentials_against_the_elements_eV": {"Al": -1.63, "N": -1.63, "Nb": -0.8, "Si": -0.4}, "cells": [{"contact_face": "(0001)", "contact_strains_percent": [-1.1, -1.1], "area_angstrom2": 58.5, "formula": "Al63N63Nb17Si35", "electron_barrier_eV": 2.72, "hole_barrier_eV": 2.89, "interface_energy_J_per_m2": 2.76, "rough_electron_barrier_at_the_opposite_face_eV": 1.79, "k_mesh": [4, 4, 1], "largest_force_eV_per_angstrom": 0.112, "relaxation_settled": true, "thickest_mixed_layer_angstrom": 0.0, "contact_atoms": 52, "contact_atoms_over_3.6_angstrom_from_the_semiconductors": 36, "structure_from_the_learned_potential": {"lattice_angstrom": [[-1.553, 8.069, 0.0], [-6.212, -5.38, 0.0], [-1.659, 2.072, 35.955]], "species": ["Si", "Si", "Si", "Si", "Si", "Si", "Nb", "Nb", "Nb", "Nb", "Nb", "Si", "Si", "Si", "Si", "Si", "N", "N", "N", "N", "N", "N", "N", "Al", "Al", "Al", "Al", "Al", "Al", "Al", "N", "N", "N", "N", "N", "N", "N", "Al", "Al", "Al", "Al", "Al", "Al", "Al", "N", "N", "N", "N", "N", "N", "N", "Al", "Al", "Al", "Al", "Al", "Al", "Al", "N", "N", "N", "N", "N", "N", "N", "Al", "Al", "Al", "Al", "Al", "Al", "Al", "N", "N", "N", "N", "N", "N", "N", "Al", "Al", "Al", "Al", "Al", "Al", "Al", "N", "N", "N", "N", "N", "N", "N", "Al", "Al", "Al", "Al", "Al", "Al", "Al", "N", "N", "N", "N", "N", "N", "N", "Al", "Al", "Al", "Al", "Al", "Al", "Al", "N", "N", "N", "N", "N", "N", "N", "Al", "Al", "Al", "Al", "Al", "Al", "Al", "N", "N", "N", "N", "N", "N", "N", "Al", "Al", "Al", "Al", "Al", "Al", "Al", "Nb", "Si", "Si", "Si", "Si", "Si", "Si", "Nb", "Nb", "Si", "Si", "Si", "Si", "Nb", "Nb", "Nb", "Si", "Si", "Nb", "Nb", "Nb", "Si", "Si", "Si", "Si", "Si", "Si", "Si", "Si", "Si", "Nb", "Nb", "Nb", "Si", "Si", "Si"], "cartesian_positions_angstrom": [[-1.309, 0.171, -14.462], [-4.223, 3.85, -14.451], [-6.369, 2.068, -14.433], [-3.354, -1.562, -14.37], [-5.875, -0.776, -14.26], [-1.751, 3.05, -14.252], [-2.225, 5.646, -14.317], [-5.413, -3.375, -14.26], [-3.855, 1.066, -14.25], [-1.565, 7.897, -12.299], [-4.998, 2.786, -12.314], [-6.206, 0.435, -12.208], [-1.444, 2.027, -12.154], [-4.313, -2.863, -12.032], [-3.468, 5.722, -12.043], [-2.792, -0.037, -12.027], [-1.544, 2.656, -10.415], [-6.202, -0.026, -10.402], [-4.659, -2.675, -10.261], [-3.122, 5.394, -10.263], [-3.117, 0.023, -10.235], [-4.649, 2.692, -10.223], [-1.563, 8.046, -10.145], [-1.55, 4.464, -9.775], [-4.672, -0.886, -9.68], [-6.206, -3.608, -9.659], [-3.115, 1.814, -9.657], [-6.211, 1.785, -9.654], [-4.656, 4.466, -9.62], [-1.548, -0.89, -9.588], [-1.551, 4.472, -7.869], [-4.667, -0.889, -7.806], [-6.211, -3.57, -7.788], [-3.09, 1.801, -7.789], [-6.204, 1.772, -7.779], [-4.661, 4.485, -7.763], [-1.567, -0.904, -7.737], [-6.223, -0.012, -7.172], [-1.547, 2.698, -7.166], [-7.761, 2.69, -7.171], [-3.097, 5.368, -7.162], [-4.658, 2.682, -7.162], [-4.66, -2.68, -7.159], [-3.115, 0.006, -7.154], [-4.659, -2.686, -5.281], [-6.218, -0.008, -5.29], [-3.113, 0.002, -5.278], [-4.658, 2.686, -5.282], [0.002, 0.003, -5.287], [-1.552, 2.694, -5.286], [-3.098, 5.372, -5.283], [-6.211, -3.586, -4.669], [-1.552, 4.481, -4.661], [-4.662, -0.896, -4.665], [-6.214, 1.791, -4.672], [-1.552, -0.897, -4.674], [-3.106, 1.795, -4.667], [-4.658, 4.481, -4.67], [-6.212, -3.586, -2.781], [-1.553, 4.483, -2.781], [-4.659, -0.897, -2.781], [-6.212, 1.793, -2.781], [-1.553, -0.897, -2.781], [-3.106, 1.793, -2.781], [-4.659, 4.483, -2.781], [-4.659, -2.69, -2.193], [-6.212, 0.0, -2.193], [-3.106, 0.0, -2.193], [-4.659, 2.69, -2.193], [0.0, 0.0, -2.193], [-1.553, 2.69, -2.193], [-3.106, 5.38, -2.193], [-4.659, -2.69, -0.294], [-6.212, 0.0, -0.294], [-3.106, 0.0, -0.294], [-4.659, 2.69, -0.294], [0.0, 0.0, -0.294], [-1.553, 2.69, -0.294], [-3.106, 5.38, -0.294], [-6.212, -3.586, 0.294], [-1.553, 4.483, 0.294], [-4.659, -0.897, 0.294], [-6.212, 1.793, 0.294], [-1.553, -0.897, 0.294], [-3.106, 1.793, 0.294], [-4.659, 4.483, 0.294], [-6.212, -3.586, 2.193], [-1.553, 4.483, 2.193], [-4.659, -0.897, 2.193], [-6.212, 1.793, 2.193], [-1.553, -0.897, 2.193], [-3.106, 1.793, 2.193], [-4.659, 4.483, 2.193], [-4.659, -2.69, 2.781], [-6.212, 0.0, 2.781], [-3.106, 0.0, 2.781], [-4.659, 2.69, 2.781], [0.0, 0.0, 2.781], [-1.553, 2.69, 2.781], [-3.106, 5.38, 2.781], [-4.662, -2.691, 4.692], [-6.21, 0.004, 4.691], [-3.103, -0.004, 4.692], [-4.663, 2.688, 4.688], [-0.0, -0.0, 4.688], [-1.548, 2.688, 4.688], [-3.106, 5.384, 4.687], [-6.211, -3.592, 5.268], [-1.554, 4.484, 5.257], [-4.66, -0.897, 5.264], [-6.218, 1.796, 5.268], [-1.547, -0.895, 5.269], [-3.106, 1.795, 5.254], [-4.657, 4.484, 5.257], [-3.105, 1.8, 7.158], [-1.557, 4.482, 7.16], [-4.651, 4.482, 7.161], [-4.66, -0.896, 7.18], [-6.228, 1.801, 7.195], [-6.207, -3.601, 7.195], [-1.539, -0.888, 7.195], [-3.103, 0.013, 7.725], [-4.658, 2.691, 7.729], [-1.552, 2.694, 7.729], [-4.645, -2.698, 7.734], [-6.226, -0.003, 7.735], [-3.104, 5.377, 7.742], [-0.001, 0.002, 7.78], [-3.104, 0.032, 9.634], [-4.667, 2.673, 9.641], [-1.538, 2.687, 9.641], [-6.241, -0.007, 9.649], [-4.628, -2.708, 9.649], [-3.111, 5.389, 9.658], [-0.006, 0.007, 9.877], [-4.655, -0.896, 10.175], [-3.103, 1.821, 10.248], [-6.188, -3.515, 10.282], [-6.175, 1.751, 10.292], [-4.634, 4.454, 10.287], [-1.627, -0.906, 10.293], [-1.577, 4.465, 10.297], [-0.053, 0.055, 12.687], [-4.138, -3.483, 12.764], [-2.142, -1.711, 12.779], [-1.121, 5.399, 12.782], [-0.534, 2.738, 12.792], [-2.657, 1.034, 12.791], [-5.28, 1.756, 12.826], [-3.155, 3.651, 12.859], [-4.714, -0.84, 12.962], [-1.412, 6.751, 14.953], [-6.468, -3.953, 14.96], [-3.366, 5.046, 15.001], [-2.943, 2.278, 15.001], [-5.497, 3.196, 15.008], [-2.379, -0.378, 15.016], [-0.824, 4.093, 15.033], [-4.49, -2.247, 15.043], [-4.929, 0.558, 15.043], [-6.268, 0.958, 17.207], [-1.606, 1.854, 17.213], [-3.158, -2.632, 17.227], [-5.731, -1.808, 17.204], [-1.071, -0.899, 17.208], [-4.177, 2.694, 17.207], [-2.141, 4.614, 17.212], [-3.69, 0.13, 17.2], [-5.252, -4.368, 17.21], [-1.141, 5.435, 19.412], [-2.7, 0.955, 19.405], [-4.248, -3.546, 19.429], [-3.168, 3.667, 19.415], [-4.713, -0.846, 19.367], [-0.04, 0.045, 19.414], [-6.725, -2.622, 19.419], [-2.041, -1.728, 19.398], [-5.18, 1.84, 19.426]]}, "structure_relaxed_in_r2scan": {"lattice_angstrom": [[-1.553, 8.069, 0.0], [-6.212, -5.38, 0.0], [-1.652, 2.082, 35.931]], "species": ["Si", "Si", "Si", "Si", "Si", "Si", "Nb", "Nb", "Nb", "Nb", "Nb", "Si", "Si", "Si", "Si", "Si", "N", "N", "N", "N", "N", "N", "N", "Al", "Al", "Al", "Al", "Al", "Al", "Al", "N", "N", "N", "N", "N", "N", "N", "Al", "Al", "Al", "Al", "Al", "Al", "Al", "N", "N", "N", "N", "N", "N", "N", "Al", "Al", "Al", "Al", "Al", "Al", "Al", "N", "N", "N", "N", "N", "N", "N", "Al", "Al", "Al", "Al", "Al", "Al", "Al", "N", "N", "N", "N", "N", "N", "N", "Al", "Al", "Al", "Al", "Al", "Al", "Al", "N", "N", "N", "N", "N", "N", "N", "Al", "Al", "Al", "Al", "Al", "Al", "Al", "N", "N", "N", "N", "N", "N", "N", "Al", "Al", "Al", "Al", "Al", "Al", "Al", "N", "N", "N", "N", "N", "N", "N", "Al", "Al", "Al", "Al", "Al", "Al", "Al", "N", "N", "N", "N", "N", "N", "N", "Al", "Al", "Al", "Al", "Al", "Al", "Al", "Nb", "Si", "Si", "Si", "Si", "Si", "Si", "Nb", "Nb", "Si", "Si", "Si", "Si", "Nb", "Nb", "Nb", "Si", "Si", "Nb", "Nb", "Nb", "Si", "Si", "Si", "Si", "Si", "Si", "Si", "Si", "Si", "Nb", "Nb", "Nb", "Si", "Si", "Si"], "cartesian_positions_angstrom": [[-1.303, 0.142, -14.396], [-4.198, 3.803, -14.422], [-6.399, 2.038, -14.398], [-3.337, -1.615, -14.295], [-5.872, -0.824, -14.238], [-1.736, 2.99, -14.266], [-2.226, 5.609, -14.252], [-5.389, -3.406, -14.226], [-3.855, 1.022, -14.167], [-1.557, 7.917, -12.262], [-4.998, 2.787, -12.292], [-6.162, 0.428, -12.232], [-1.43, 2.026, -12.144], [-4.315, -2.919, -11.98], [-3.5, 5.736, -12.011], [-2.767, -0.029, -12.006], [-1.548, 2.666, -10.389], [-6.2, -0.025, -10.39], [-4.671, -2.672, -10.202], [-3.131, 5.404, -10.222], [-3.112, 0.016, -10.194], [-4.644, 2.69, -10.171], [-1.568, 8.051, -10.08], [-1.553, 4.475, -9.784], [-4.676, -0.88, -9.675], [-6.217, -3.6, -9.651], [-3.109, 1.812, -9.654], [-6.209, 1.784, -9.675], [-4.661, 4.465, -9.625], [-1.554, -0.889, -9.579], [-1.549, 4.476, -7.845], [-4.668, -0.884, -7.778], [-6.214, -3.567, -7.757], [-3.084, 1.801, -7.762], [-6.204, 1.769, -7.76], [-4.663, 4.486, -7.738], [-1.569, -0.904, -7.707], [-6.223, -0.008, -7.174], [-1.546, 2.703, -7.166], [-7.758, 2.69, -7.185], [-3.098, 5.366, -7.169], [-4.659, 2.682, -7.175], [-4.659, -2.678, -7.164], [-3.114, 0.007, -7.156], [-4.657, -2.684, -5.27], [-6.219, -0.007, -5.277], [-3.112, 0.003, -5.265], [-4.659, 2.687, -5.275], [0.004, 0.004, -5.279], [-1.552, 2.696, -5.273], [-3.097, 5.372, -5.273], [-6.21, -3.586, -4.68], [-1.553, 4.482, -4.668], [-4.662, -0.895, -4.673], [-6.213, 1.792, -4.683], [-1.55, -0.897, -4.686], [-3.107, 1.796, -4.676], [-4.657, 4.481, -4.681], [-6.212, -3.586, -2.781], [-1.553, 4.483, -2.781], [-4.659, -0.897, -2.781], [-6.212, 1.793, -2.781], [-1.553, -0.897, -2.781], [-3.106, 1.793, -2.781], [-4.659, 4.483, -2.781], [-4.659, -2.69, -2.193], [-6.212, 0.0, -2.193], [-3.106, 0.0, -2.193], [-4.659, 2.69, -2.193], [0.0, 0.0, -2.193], [-1.553, 2.69, -2.193], [-3.106, 5.38, -2.193], [-4.659, -2.69, -0.294], [-6.212, 0.0, -0.294], [-3.106, 0.0, -0.294], [-4.659, 2.69, -0.294], [0.0, 0.0, -0.294], [-1.553, 2.69, -0.294], [-3.106, 5.38, -0.294], [-6.212, -3.586, 0.294], [-1.553, 4.483, 0.294], [-4.659, -0.897, 0.294], [-6.212, 1.793, 0.294], [-1.553, -0.897, 0.294], [-3.106, 1.793, 0.294], [-4.659, 4.483, 0.294], [-6.212, -3.586, 2.193], [-1.553, 4.483, 2.193], [-4.659, -0.897, 2.193], [-6.212, 1.793, 2.193], [-1.553, -0.897, 2.193], [-3.106, 1.793, 2.193], [-4.659, 4.483, 2.193], [-4.659, -2.69, 2.781], [-6.212, 0.0, 2.781], [-3.106, 0.0, 2.781], [-4.659, 2.69, 2.781], [0.0, 0.0, 2.781], [-1.553, 2.69, 2.781], [-3.106, 5.38, 2.781], [-4.663, -2.691, 4.678], [-6.215, 0.005, 4.678], [-3.105, -0.002, 4.679], [-4.664, 2.69, 4.678], [-0.004, -0.0, 4.677], [-1.551, 2.69, 4.678], [-3.108, 5.384, 4.676], [-6.213, -3.592, 5.278], [-1.557, 4.485, 5.269], [-4.663, -0.896, 5.269], [-6.22, 1.798, 5.279], [-1.551, -0.895, 5.282], [-3.107, 1.794, 5.264], [-4.659, 4.486, 5.27], [-3.108, 1.796, 7.153], [-1.561, 4.485, 7.161], [-4.657, 4.486, 7.162], [-4.668, -0.896, 7.161], [-6.228, 1.805, 7.183], [-6.213, -3.599, 7.181], [-1.549, -0.893, 7.189], [-3.116, 0.006, 7.755], [-4.658, 2.692, 7.748], [-1.555, 2.693, 7.749], [-4.656, -2.69, 7.759], [-6.223, 0.002, 7.759], [-3.11, 5.377, 7.777], [-0.01, 0.002, 7.814], [-3.126, 0.019, 9.637], [-4.651, 2.68, 9.638], [-1.543, 2.693, 9.636], [-6.237, 0.009, 9.641], [-4.646, -2.698, 9.644], [-3.12, 5.377, 9.68], [-0.018, 0.001, 9.799], [-4.681, -0.897, 10.284], [-3.088, 1.808, 10.255], [-6.2, -3.533, 10.298], [-6.176, 1.778, 10.283], [-4.667, 4.457, 10.292], [-1.631, -0.905, 10.315], [-1.554, 4.476, 10.3], [-0.027, 0.059, 12.712], [-4.093, -3.494, 12.749], [-2.129, -1.7, 12.75], [-1.069, 5.336, 12.749], [-0.463, 2.766, 12.703], [-2.572, 1.046, 12.745], [-5.359, 1.607, 12.744], [-3.091, 3.624, 12.896], [-4.686, -0.862, 13.067], [-1.368, 6.729, 14.946], [-6.444, -3.968, 14.923], [-3.342, 5.044, 14.991], [-2.927, 2.24, 14.996], [-5.456, 3.165, 14.983], [-2.363, -0.399, 15.016], [-0.804, 4.063, 15.034], [-4.473, -2.302, 15.063], [-4.883, 0.549, 15.084], [-6.249, 0.929, 17.236], [-1.569, 1.836, 17.231], [-3.123, -2.658, 17.238], [-5.703, -1.829, 17.22], [-1.033, -0.91, 17.207], [-4.16, 2.666, 17.214], [-2.119, 4.577, 17.215], [-3.651, 0.101, 17.218], [-5.237, -4.398, 17.189], [-1.123, 5.402, 19.424], [-2.679, 0.932, 19.428], [-4.217, -3.584, 19.417], [-3.143, 3.647, 19.434], [-4.684, -0.862, 19.385], [-0.017, 0.019, 19.442], [-6.7, -2.643, 19.432], [-2.024, -1.726, 19.412], [-5.15, 1.819, 19.459]]}}, {"contact_face": "(0001)", "contact_strains_percent": [-1.1, -1.1], "area_angstrom2": 58.5, "formula": "Al63N63Nb16Si36", "electron_barrier_eV": 2.78, "hole_barrier_eV": 2.83, "interface_energy_J_per_m2": 2.8, "rough_electron_barrier_at_the_opposite_face_eV": 1.64, "k_mesh": [4, 4, 1], "largest_force_eV_per_angstrom": 0.113, "relaxation_settled": true, "thickest_mixed_layer_angstrom": 0.0, "contact_atoms": 52, "contact_atoms_over_3.6_angstrom_from_the_semiconductors": 36, "structure_from_the_learned_potential": {"lattice_angstrom": [[-1.553, -8.069, 0.0], [6.212, -5.38, 0.0], [-0.836, -2.37, 35.899]], "species": ["Si", "Si", "Si", "Nb", "Nb", "Si", "Si", "Si", "Nb", "Nb", "Si", "Si", "Si", "Si", "Si", "Si", "N", "N", "N", "N", "N", "N", "N", "Al", "Al", "Al", "Al", "Al", "Al", "Al", "N", "N", "N", "N", "N", "N", "N", "Al", "Al", "Al", "Al", "Al", "Al", "Al", "N", "N", "N", "N", "N", "N", "N", "Al", "Al", "Al", "Al", "Al", "Al", "Al", "N", "N", "N", "N", "N", "N", "N", "Al", "Al", "Al", "Al", "Al", "Al", "Al", "N", "N", "N", "N", "N", "N", "N", "Al", "Al", "Al", "Al", "Al", "Al", "Al", "N", "N", "N", "N", "N", "N", "N", "Al", "Al", "Al", "Al", "Al", "Al", "Al", "N", "N", "N", "N", "N", "N", "N", "Al", "Al", "Al", "Al", "Al", "Al", "Al", "N", "N", "N", "N", "N", "N", "N", "Al", "Al", "Al", "Al", "Al", "Al", "Al", "N", "N", "N", "N", "N", "N", "N", "Al", "Al", "Al", "Al", "Al", "Al", "Al", "Nb", "Si", "Si", "Si", "Si", "Si", "Si", "Nb", "Nb", "Si", "Nb", "Nb", "Si", "Nb", "Si", "Si", "Si", "Si", "Si", "Si", "Si", "Nb", "Nb", "Nb", "Si", "Si", "Si", "Si", "Si", "Si", "Nb", "Nb", "Nb", "Si", "Si", "Si"], "cartesian_positions_angstrom": [[0.252, -3.165, -14.435], [1.318, -10.296, -14.432], [3.416, -12.154, -14.281], [2.308, -4.939, -14.283], [-0.736, -8.524, -14.285], [4.371, -6.688, -14.283], [-0.362, -5.918, -14.204], [1.935, -7.546, -14.197], [3.894, -9.425, -14.093], [1.559, -2.704, -12.306], [0.14, -4.847, -12.165], [1.395, -8.611, -12.162], [2.705, -10.744, -12.047], [5.05, -8.09, -12.033], [5.861, -5.789, -12.034], [3.499, -4.99, -12.032], [0.0, -5.388, -10.409], [1.547, -8.072, -10.402], [3.117, -10.729, -10.269], [6.202, -5.409, -10.272], [3.128, -5.357, -10.269], [4.648, -8.1, -10.25], [1.556, -2.696, -10.12], [1.557, -6.28, -9.76], [4.667, -11.66, -9.727], [3.098, -8.953, -9.666], [-0.002, -8.981, -9.646], [0.02, -3.594, -9.622], [4.645, -6.296, -9.617], [3.096, -3.568, -9.599], [1.551, -6.28, -7.862], [4.667, -11.654, -7.84], [3.093, -8.957, -7.797], [0.003, -8.944, -7.777], [-0.013, -3.606, -7.761], [4.658, -6.286, -7.766], [3.124, -3.594, -7.744], [0.002, -5.396, -7.172], [1.55, -8.057, -7.164], [1.553, -2.686, -7.169], [3.119, -10.757, -7.165], [4.658, -13.438, -7.164], [3.097, -5.389, -7.162], [4.653, -8.079, -7.148], [3.114, -10.757, -5.286], [1.555, -8.065, -5.286], [0.004, -5.389, -5.291], [4.657, -8.072, -5.275], [3.098, -5.386, -5.284], [1.551, -2.688, -5.286], [-0.003, 0.005, -5.286], [3.106, -3.586, -4.674], [-0.002, -8.965, -4.67], [4.66, -11.656, -4.664], [3.105, -8.966, -4.664], [1.552, -6.278, -4.66], [0.002, -3.59, -4.671], [4.657, -6.276, -4.668], [3.106, -3.586, -2.781], [0.0, -8.966, -2.781], [4.659, -11.656, -2.781], [3.106, -8.966, -2.781], [1.553, -6.276, -2.781], [0.0, -3.586, -2.781], [4.659, -6.276, -2.781], [3.106, -10.759, -2.193], [1.553, -8.069, -2.193], [0.0, -5.38, -2.193], [4.659, -8.069, -2.193], [3.106, -5.38, -2.193], [1.553, -2.69, -2.193], [0.0, 0.0, -2.193], [3.106, -10.759, -0.294], [1.553, -8.069, -0.294], [0.0, -5.38, -0.294], [4.659, -8.069, -0.294], [3.106, -5.38, -0.294], [1.553, -2.69, -0.294], [0.0, 0.0, -0.294], [3.106, -3.586, 0.294], [0.0, -8.966, 0.294], [4.659, -11.656, 0.294], [3.106, -8.966, 0.294], [1.553, -6.276, 0.294], [0.0, -3.586, 0.294], [4.659, -6.276, 0.294], [3.106, -3.586, 2.193], [0.0, -8.966, 2.193], [4.659, -11.656, 2.193], [3.106, -8.966, 2.193], [1.553, -6.276, 2.193], [0.0, -3.586, 2.193], [4.659, -6.276, 2.193], [3.106, -10.759, 2.781], [1.553, -8.069, 2.781], [0.0, -5.38, 2.781], [4.659, -8.069, 2.781], [3.106, -5.38, 2.781], [1.553, -2.69, 2.781], [0.0, 0.0, 2.781], [3.102, -10.762, 4.688], [1.551, -8.065, 4.692], [0.004, -5.381, 4.687], [4.66, -8.064, 4.688], [3.106, -5.38, 4.688], [1.557, -2.69, 4.691], [-0.002, -0.003, 4.691], [3.105, -3.592, 5.269], [-0.001, -8.966, 5.264], [4.659, -11.654, 5.256], [3.108, -8.966, 5.254], [1.557, -6.272, 5.268], [-0.0, -3.586, 5.257], [4.654, -6.272, 5.269], [3.113, -8.968, 7.158], [4.661, -11.649, 7.16], [-0.004, -3.585, 7.16], [-0.001, -8.966, 7.18], [1.566, -6.266, 7.193], [3.103, -3.602, 7.196], [4.648, -6.264, 7.196], [1.565, -8.072, 7.722], [3.108, -10.758, 7.728], [4.663, -8.068, 7.732], [-0.003, -5.374, 7.738], [4.658, -13.432, 7.735], [1.542, -2.698, 7.738], [3.105, -5.381, 7.78], [1.583, -8.079, 9.63], [3.087, -10.755, 9.639], [0.002, -5.384, 9.648], [4.664, -8.05, 9.649], [4.66, -13.412, 9.652], [1.531, -2.705, 9.653], [3.107, -5.388, 9.878], [0.009, -8.953, 10.178], [3.13, -8.974, 10.245], [1.499, -6.328, 10.282], [3.088, -3.532, 10.29], [4.645, -11.619, 10.287], [4.733, -6.285, 10.294], [-0.028, -3.597, 10.298], [3.061, -5.506, 12.689], [0.484, -6.43, 12.754], [4.154, -12.662, 12.757], [2.577, -8.27, 12.792], [0.936, -3.738, 12.8], [5.137, -7.249, 12.813], [1.932, -10.872, 12.818], [4.617, -9.989, 12.857], [-0.056, -9.109, 12.962], [2.039, -4.571, 14.958], [3.048, -11.796, 15.002], [1.505, -7.313, 15.011], [4.055, -6.462, 14.967], [-0.051, -2.813, 15.037], [3.591, -9.034, 15.0], [-0.578, -5.569, 14.996], [-1.093, -8.128, 15.041], [0.982, -10.072, 15.046], [0.149, -7.734, 17.209], [3.259, -4.13, 17.195], [4.814, -8.604, 17.207], [2.283, -9.552, 17.216], [5.372, -5.96, 17.216], [0.726, -5.067, 17.207], [1.301, -2.404, 17.223], [2.84, -6.91, 17.205], [4.4, -11.384, 17.19], [5.076, -7.335, 19.41], [0.41, -6.449, 19.385], [1.987, -10.94, 19.447], [-0.048, -9.103, 19.441], [3.066, -5.518, 19.382], [4.599, -9.998, 19.378], [2.59, -8.177, 19.413], [4.134, -12.646, 19.451], [1.048, -3.688, 19.386]]}, "structure_relaxed_in_r2scan": {"lattice_angstrom": [[-1.553, -8.069, 0.0], [6.212, -5.38, 0.0], [-0.809, -2.365, 35.89]], "species": ["Si", "Si", "Si", "Nb", "Nb", "Si", "Si", "Si", "Nb", "Nb", "Si", "Si", "Si", "Si", "Si", "Si", "N", "N", "N", "N", "N", "N", "N", "Al", "Al", "Al", "Al", "Al", "Al", "Al", "N", "N", "N", "N", "N", "N", "N", "Al", "Al", "Al", "Al", "Al", "Al", "Al", "N", "N", "N", "N", "N", "N", "N", "Al", "Al", "Al", "Al", "Al", "Al", "Al", "N", "N", "N", "N", "N", "N", "N", "Al", "Al", "Al", "Al", "Al", "Al", "Al", "N", "N", "N", "N", "N", "N", "N", "Al", "Al", "Al", "Al", "Al", "Al", "Al", "N", "N", "N", "N", "N", "N", "N", "Al", "Al", "Al", "Al", "Al", "Al", "Al", "N", "N", "N", "N", "N", "N", "N", "Al", "Al", "Al", "Al", "Al", "Al", "Al", "N", "N", "N", "N", "N", "N", "N", "Al", "Al", "Al", "Al", "Al", "Al", "Al", "N", "N", "N", "N", "N", "N", "N", "Al", "Al", "Al", "Al", "Al", "Al", "Al", "Nb", "Si", "Si", "Si", "Si", "Si", "Si", "Nb", "Nb", "Si", "Nb", "Nb", "Si", "Nb", "Si", "Si", "Si", "Si", "Si", "Si", "Si", "Nb", "Nb", "Nb", "Si", "Si", "Si", "Si", "Si", "Si", "Nb", "Nb", "Nb", "Si", "Si", "Si"], "cartesian_positions_angstrom": [[0.246, -3.164, -14.368], [1.302, -10.282, -14.356], [3.389, -12.142, -14.222], [2.29, -4.927, -14.229], [-0.754, -8.525, -14.26], [4.363, -6.682, -14.233], [-0.409, -5.91, -14.176], [1.944, -7.545, -14.158], [3.884, -9.413, -14.012], [1.545, -2.686, -12.246], [0.109, -4.866, -12.161], [1.398, -8.576, -12.134], [2.663, -10.718, -12.037], [5.069, -8.1, -12.018], [5.866, -5.84, -12.026], [3.509, -4.955, -12.022], [-0.0, -5.396, -10.368], [1.554, -8.06, -10.345], [3.112, -10.725, -10.233], [6.194, -5.409, -10.242], [3.14, -5.355, -10.238], [4.658, -8.104, -10.208], [1.555, -2.699, -10.032], [1.565, -6.267, -9.756], [4.662, -11.663, -9.729], [3.101, -8.951, -9.658], [-0.001, -8.972, -9.653], [0.018, -3.606, -9.621], [4.649, -6.3, -9.618], [3.107, -3.569, -9.603], [1.554, -6.273, -7.828], [4.664, -11.653, -7.811], [3.092, -8.956, -7.767], [0.003, -8.937, -7.751], [-0.016, -3.61, -7.733], [4.657, -6.288, -7.742], [3.129, -3.594, -7.719], [0.002, -5.397, -7.173], [1.549, -8.054, -7.167], [1.554, -2.685, -7.192], [3.12, -10.755, -7.168], [4.658, -13.438, -7.171], [3.1, -5.386, -7.165], [4.654, -8.081, -7.152], [3.115, -10.756, -5.273], [1.555, -8.064, -5.273], [0.003, -5.39, -5.277], [4.657, -8.072, -5.264], [3.1, -5.385, -5.271], [1.552, -2.686, -5.282], [-0.005, 0.006, -5.275], [3.105, -3.584, -4.686], [-0.002, -8.965, -4.683], [4.66, -11.656, -4.672], [3.105, -8.965, -4.673], [1.553, -6.278, -4.669], [0.004, -3.589, -4.683], [4.657, -6.276, -4.677], [3.106, -3.586, -2.781], [0.0, -8.966, -2.781], [4.659, -11.656, -2.781], [3.106, -8.966, -2.781], [1.553, -6.276, -2.781], [0.0, -3.586, -2.781], [4.659, -6.276, -2.781], [3.106, -10.759, -2.193], [1.553, -8.069, -2.193], [0.0, -5.38, -2.193], [4.659, -8.069, -2.193], [3.106, -5.38, -2.193], [1.553, -2.69, -2.193], [0.0, 0.0, -2.193], [3.106, -10.759, -0.294], [1.553, -8.069, -0.294], [0.0, -5.38, -0.294], [4.659, -8.069, -0.294], [3.106, -5.38, -0.294], [1.553, -2.69, -0.294], [0.0, 0.0, -0.294], [3.106, -3.586, 0.294], [0.0, -8.966, 0.294], [4.659, -11.656, 0.294], [3.106, -8.966, 0.294], [1.553, -6.276, 0.294], [0.0, -3.586, 0.294], [4.659, -6.276, 0.294], [3.106, -3.586, 2.193], [0.0, -8.966, 2.193], [4.659, -11.656, 2.193], [3.106, -8.966, 2.193], [1.553, -6.276, 2.193], [0.0, -3.586, 2.193], [4.659, -6.276, 2.193], [3.106, -10.759, 2.781], [1.553, -8.069, 2.781], [0.0, -5.38, 2.781], [4.659, -8.069, 2.781], [3.106, -5.38, 2.781], [1.553, -2.69, 2.781], [0.0, 0.0, 2.781], [3.102, -10.762, 4.678], [1.549, -8.067, 4.678], [-0.0, -5.381, 4.676], [4.658, -8.067, 4.677], [3.102, -5.38, 4.676], [1.554, -2.694, 4.677], [-0.004, -0.002, 4.677], [3.103, -3.593, 5.28], [-0.004, -8.97, 5.27], [4.659, -11.656, 5.27], [3.104, -8.966, 5.264], [1.553, -6.274, 5.279], [-0.002, -3.588, 5.271], [4.652, -6.272, 5.277], [3.104, -8.966, 7.151], [4.659, -11.655, 7.163], [-0.006, -3.59, 7.164], [-0.009, -8.974, 7.162], [1.555, -6.272, 7.183], [3.102, -3.599, 7.186], [4.645, -6.268, 7.178], [1.547, -8.079, 7.748], [3.106, -10.754, 7.748], [4.655, -8.067, 7.749], [-0.005, -5.379, 7.772], [4.656, -13.447, 7.762], [1.543, -2.697, 7.773], [3.099, -5.384, 7.808], [1.551, -8.094, 9.624], [3.1, -10.739, 9.639], [-0.006, -5.388, 9.673], [4.658, -8.056, 9.637], [4.652, -13.436, 9.65], [1.539, -2.714, 9.663], [3.095, -5.387, 9.781], [-0.006, -8.972, 10.304], [3.115, -8.946, 10.251], [1.513, -6.342, 10.304], [3.113, -3.548, 10.285], [4.632, -11.646, 10.278], [4.699, -6.289, 10.305], [-0.023, -3.585, 10.304], [3.109, -5.479, 12.749], [0.519, -6.453, 12.74], [4.225, -12.635, 12.746], [2.757, -8.145, 12.74], [0.957, -3.712, 12.826], [5.248, -7.25, 12.729], [1.794, -10.888, 12.746], [4.686, -9.967, 12.888], [-0.03, -9.059, 13.097], [2.059, -4.562, 14.986], [3.067, -11.766, 14.995], [1.528, -7.346, 15.011], [4.107, -6.46, 14.955], [-0.024, -2.798, 15.071], [3.617, -9.035, 15.002], [-0.535, -5.572, 15.016], [-1.081, -8.085, 15.106], [1.002, -10.077, 15.106], [0.19, -7.715, 17.254], [3.285, -4.13, 17.215], [4.83, -8.586, 17.242], [2.315, -9.542, 17.246], [5.385, -5.943, 17.252], [0.746, -5.048, 17.252], [1.308, -2.393, 17.277], [2.867, -6.884, 17.223], [4.409, -11.365, 17.216], [5.079, -7.324, 19.446], [0.421, -6.437, 19.431], [2.006, -10.915, 19.487], [-0.031, -9.088, 19.508], [3.083, -5.51, 19.421], [4.615, -9.974, 19.414], [2.611, -8.157, 19.451], [4.139, -12.637, 19.483], [1.077, -3.674, 19.432]]}}, {"contact_face": "(0001)", "contact_strains_percent": [-2.9, -2.9], "area_angstrom2": 75.2, "formula": "Al81N81Nb23Si46", "electron_barrier_eV": 2.49, "hole_barrier_eV": 3.12, "interface_energy_J_per_m2": 2.84, "rough_electron_barrier_at_the_opposite_face_eV": 2.19, "k_mesh": [4, 4, 1], "largest_force_eV_per_angstrom": 0.105, "relaxation_settled": true, "thickest_mixed_layer_angstrom": 0.0, "contact_atoms": 69, "contact_atoms_over_3.6_angstrom_from_the_semiconductors": 48, "structure_from_the_learned_potential": {"lattice_angstrom": [[9.318, 0.0, 0.0], [-4.659, 8.069, 0.0], [0.495, 0.87, 36.058]], "species": ["Si", "Si", "Si", "Si", "Si", "Si", "Si", "Si", "Nb", "Nb", "Nb", "Nb", "Nb", "Nb", "Nb", "Si", "Si", "Si", "Si", "Si", "Si", "N", "N", "N", "N", "N", "N", "N", "N", "N", "Al", "Al", "Al", "Al", "Al", "Al", "Al", "Al", "Al", "N", "N", "N", "N", "N", "N", "N", "N", "N", "Al", "Al", "Al", "Al", "Al", "Al", "Al", "Al", "Al", "N", "N", "N", "N", "N", "N", "N", "N", "N", "Al", "Al", "Al", "Al", "Al", "Al", "Al", "Al", "Al", "N", "N", "N", "N", "N", "N", "N", "N", "N", "Al", "Al", "Al", "Al", "Al", "Al", "Al", "Al", "Al", "N", "N", "N", "N", "N", "N", "N", "N", "N", "Al", "Al", "Al", "Al", "Al", "Al", "Al", "Al", "Al", "N", "N", "N", "N", "N", "N", "N", "N", "N", "Al", "Al", "Al", "Al", "Al", "Al", "Al", "Al", "Al", "N", "N", "N", "N", "N", "N", "N", "N", "N", "Al", "Al", "Al", "Al", "Al", "Al", "Al", "Al", "Al", "N", "N", "N", "N", "N", "N", "N", "N", "N", "Al", "Al", "Al", "Al", "Al", "Al", "Al", "Al", "Al", "N", "N", "N", "N", "N", "N", "N", "N", "N", "Al", "Al", "Al", "Al", "Al", "Al", "Al", "Al", "Al", "Si", "Si", "Nb", "Si", "Nb", "Si", "Si", "Si", "Si", "Si", "Nb", "Nb", "Nb", "Si", "Si", "Si", "Si", "Si", "Si", "Si", "Nb", "Nb", "Nb", "Si", "Nb", "Nb", "Nb", "Nb", "Si", "Si", "Si", "Si", "Si", "Si", "Si", "Si", "Si", "Si", "Si", "Si", "Nb", "Nb", "Nb", "Nb", "Si", "Si", "Si", "Si"], "cartesian_positions_angstrom": [[7.251, 1.753, -14.58], [2.627, 1.784, -14.498], [0.227, 3.059, -14.464], [5.018, 3.102, -14.452], [2.552, 7.091, -14.44], [5.039, 5.801, -14.379], [-2.02, 7.113, -14.282], [0.256, 5.918, -14.338], [-1.995, 4.484, -14.374], [2.571, 4.405, -14.378], [0.307, 0.38, -14.355], [4.969, 0.488, -14.195], [-1.354, 2.578, -12.351], [3.469, 5.872, -12.322], [1.484, 2.517, -12.298], [0.158, 4.777, -12.204], [3.031, 0.449, -12.211], [5.91, 4.863, -12.148], [4.24, 2.903, -12.07], [6.656, 0.105, -12.053], [9.068, 0.248, -11.877], [0.018, 5.36, -10.434], [-1.539, 8.05, -10.419], [6.214, 5.332, -10.362], [4.614, 2.677, -10.262], [6.218, 0.016, -10.275], [3.12, 5.421, -10.226], [7.742, 2.686, -10.2], [1.557, 2.681, -10.156], [0.022, 0.013, -10.128], [0.01, 7.148, -9.778], [-3.077, 7.134, -9.719], [-1.539, 4.47, -9.702], [1.588, 4.486, -9.683], [6.195, 1.812, -9.653], [4.634, 4.489, -9.64], [3.08, 1.768, -9.632], [-0.009, 1.839, -9.586], [3.096, 7.171, -9.58], [-0.003, 7.163, -7.87], [-3.088, 7.156, -7.832], [-1.547, 4.499, -7.816], [1.552, 4.497, -7.792], [4.664, 4.479, -7.773], [6.193, 1.793, -7.777], [3.112, 1.77, -7.766], [3.101, 7.181, -7.734], [-0.006, 1.796, -7.726], [0.002, 5.385, -7.182], [-1.545, 8.047, -7.176], [-3.097, 5.377, -7.17], [6.193, 0.001, -7.168], [1.555, 2.696, -7.165], [7.754, 2.698, -7.167], [0.015, -0.002, -7.16], [3.102, 5.38, -7.155], [4.654, 2.684, -7.151], [0.008, -0.006, -5.278], [-1.559, 2.694, -5.281], [-3.104, 5.379, -5.288], [3.109, -0.01, -5.292], [1.557, 2.693, -5.279], [-0.001, 5.383, -5.294], [6.202, -0.002, -5.284], [4.656, 2.69, -5.274], [3.106, 5.377, -5.275], [3.105, 7.173, -4.675], [6.209, 1.793, -4.67], [4.66, 4.483, -4.669], [-3.103, 7.169, -4.668], [0.0, 1.794, -4.678], [-1.552, 4.484, -4.671], [-0.001, 7.17, -4.666], [3.104, 1.789, -4.673], [1.552, 4.484, -4.671], [3.106, 7.173, -2.781], [6.212, 1.793, -2.781], [4.659, 4.483, -2.781], [-3.106, 7.173, -2.781], [0.0, 1.793, -2.781], [-1.553, 4.483, -2.781], [0.0, 7.173, -2.781], [3.106, 1.793, -2.781], [1.553, 4.483, -2.781], [0.0, 0.0, -2.193], [-1.553, 2.69, -2.193], [-3.106, 5.38, -2.193], [3.106, 0.0, -2.193], [1.553, 2.69, -2.193], [0.0, 5.38, -2.193], [6.212, 0.0, -2.193], [4.659, 2.69, -2.193], [3.106, 5.38, -2.193], [0.0, 0.0, -0.294], [-1.553, 2.69, -0.294], [-3.106, 5.38, -0.294], [3.106, 0.0, -0.294], [1.553, 2.69, -0.294], [0.0, 5.38, -0.294], [6.212, 0.0, -0.294], [4.659, 2.69, -0.294], [3.106, 5.38, -0.294], [3.106, 7.173, 0.294], [6.212, 1.793, 0.294], [4.659, 4.483, 0.294], [-3.106, 7.173, 0.294], [0.0, 1.793, 0.294], [-1.553, 4.483, 0.294], [0.0, 7.173, 0.294], [3.106, 1.793, 0.294], [1.553, 4.483, 0.294], [3.106, 7.173, 2.193], [6.212, 1.793, 2.193], [4.659, 4.483, 2.193], [-3.106, 7.173, 2.193], [0.0, 1.793, 2.193], [-1.553, 4.483, 2.193], [0.0, 7.173, 2.193], [3.106, 1.793, 2.193], [1.553, 4.483, 2.193], [0.0, 0.0, 2.781], [-1.553, 2.69, 2.781], [-3.106, 5.38, 2.781], [3.106, 0.0, 2.781], [1.553, 2.69, 2.781], [0.0, 5.38, 2.781], [6.212, 0.0, 2.781], [4.659, 2.69, 2.781], [3.106, 5.38, 2.781], [0.005, -0.001, 4.687], [-1.553, 2.701, 4.691], [-3.1, 5.379, 4.692], [3.106, -0.004, 4.693], [1.553, 2.69, 4.688], [-0.006, 5.379, 4.692], [6.206, -0.0, 4.687], [4.659, 2.69, 4.689], [3.106, 5.378, 4.694], [3.105, 7.18, 5.248], [6.216, 1.795, 5.254], [4.668, 4.485, 5.255], [-3.104, 7.168, 5.269], [-0.005, 1.795, 5.253], [-1.553, 4.49, 5.287], [-0.002, 7.168, 5.269], [3.106, 1.789, 5.255], [1.544, 4.485, 5.255], [3.106, 7.187, 7.151], [-0.01, 1.796, 7.157], [6.222, 1.796, 7.159], [3.106, 1.785, 7.168], [1.537, 4.488, 7.171], [4.676, 4.488, 7.172], [-3.103, 7.161, 7.196], [-0.002, 7.161, 7.196], [-1.553, 4.502, 7.244], [3.106, 5.389, 7.677], [1.542, 2.685, 7.704], [4.669, 2.685, 7.705], [0.0, 0.007, 7.723], [6.211, 0.007, 7.725], [-1.553, 8.065, 7.75], [7.765, 2.687, 7.758], [6.199, 5.386, 7.792], [0.013, 5.386, 7.791], [3.106, 5.399, 9.557], [1.535, 2.682, 9.604], [4.676, 2.682, 9.606], [-4.655, 8.072, 9.636], [1.546, 8.071, 9.64], [-1.553, 2.694, 9.684], [-1.554, 8.063, 9.693], [6.179, 5.386, 9.847], [0.031, 5.385, 9.845], [3.104, 7.174, 10.189], [3.104, 1.833, 10.185], [1.649, 4.438, 10.211], [4.562, 4.439, 10.215], [-0.001, 1.779, 10.277], [6.211, 1.78, 10.279], [-3.118, 7.23, 10.316], [0.007, 7.227, 10.32], [-1.554, 4.464, 10.342], [3.105, 3.942, 12.576], [5.441, 2.61, 12.728], [0.719, 5.328, 12.714], [0.77, 2.608, 12.736], [5.495, 5.33, 12.715], [3.112, 6.719, 12.737], [-3.892, 8.001, 12.8], [0.778, 7.996, 12.802], [-1.548, 6.702, 12.874], [-1.559, 3.946, 12.865], [7.764, 1.293, 12.849], [3.106, 1.253, 12.893], [3.105, 5.31, 14.948], [5.385, 3.952, 14.96], [0.726, 3.953, 14.964], [-3.833, 6.669, 14.981], [0.832, 6.67, 14.977], [3.053, 7.966, 14.995], [3.157, 2.677, 15.003], [-1.494, 2.647, 15.029], [0.781, 1.285, 15.031], [5.435, 1.283, 15.028], [-1.553, 5.311, 15.046], [-1.603, 7.982, 15.042], [4.267, 7.327, 17.221], [6.597, 3.301, 17.23], [-0.383, 7.328, 17.226], [1.94, 3.299, 17.227], [4.269, 4.587, 17.194], [6.6, 0.533, 17.207], [-0.368, 4.583, 17.226], [1.942, 0.547, 17.236], [1.946, 6.037, 17.207], [4.258, 2.018, 17.217], [-2.718, 6.055, 17.234], [-0.39, 2.018, 17.222], [3.052, 6.67, 19.451], [5.373, 2.63, 19.456], [-1.597, 6.697, 19.448], [0.73, 2.63, 19.45], [0.774, 5.335, 19.45], [3.111, 1.274, 19.443], [5.432, 5.316, 19.419], [7.762, 1.262, 19.403], [3.164, 3.957, 19.424], [0.829, 8.018, 19.464], [-1.5, 3.982, 19.419], [-3.835, 7.973, 19.457]]}, "structure_relaxed_in_r2scan": {"lattice_angstrom": [[9.318, 0.0, 0.0], [-4.659, 8.069, 0.0], [0.552, 0.794, 36.048]], "species": ["Si", "Si", "Si", "Si", "Si", "Si", "Si", "Si", "Nb", "Nb", "Nb", "Nb", "Nb", "Nb", "Nb", "Si", "Si", "Si", "Si", "Si", "Si", "N", "N", "N", "N", "N", "N", "N", "N", "N", "Al", "Al", "Al", "Al", "Al", "Al", "Al", "Al", "Al", "N", "N", "N", "N", "N", "N", "N", "N", "N", "Al", "Al", "Al", "Al", "Al", "Al", "Al", "Al", "Al", "N", "N", "N", "N", "N", "N", "N", "N", "N", "Al", "Al", "Al", "Al", "Al", "Al", "Al", "Al", "Al", "N", "N", "N", "N", "N", "N", "N", "N", "N", "Al", "Al", "Al", "Al", "Al", "Al", "Al", "Al", "Al", "N", "N", "N", "N", "N", "N", "N", "N", "N", "Al", "Al", "Al", "Al", "Al", "Al", "Al", "Al", "Al", "N", "N", "N", "N", "N", "N", "N", "N", "N", "Al", "Al", "Al", "Al", "Al", "Al", "Al", "Al", "Al", "N", "N", "N", "N", "N", "N", "N", "N", "N", "Al", "Al", "Al", "Al", "Al", "Al", "Al", "Al", "Al", "N", "N", "N", "N", "N", "N", "N", "N", "N", "Al", "Al", "Al", "Al", "Al", "Al", "Al", "Al", "Al", "N", "N", "N", "N", "N", "N", "N", "N", "N", "Al", "Al", "Al", "Al", "Al", "Al", "Al", "Al", "Al", "Si", "Si", "Nb", "Si", "Nb", "Si", "Si", "Si", "Si", "Si", "Nb", "Nb", "Nb", "Si", "Si", "Si", "Si", "Si", "Si", "Si", "Nb", "Nb", "Nb", "Si", "Nb", "Nb", "Nb", "Nb", "Si", "Si", "Si", "Si", "Si", "Si", "Si", "Si", "Si", "Si", "Si", "Si", "Nb", "Nb", "Nb", "Nb", "Si", "Si", "Si", "Si"], "cartesian_positions_angstrom": [[7.177, 1.71, -14.507], [2.604, 1.746, -14.443], [0.205, 3.019, -14.432], [4.95, 3.091, -14.421], [2.477, 7.052, -14.373], [5.002, 5.75, -14.361], [-2.057, 7.083, -14.252], [0.2, 5.897, -14.342], [-2.03, 4.436, -14.33], [2.53, 4.392, -14.304], [0.247, 0.339, -14.314], [4.902, 0.468, -14.141], [-1.346, 2.551, -12.322], [3.489, 5.916, -12.322], [1.448, 2.476, -12.272], [0.194, 4.766, -12.218], [3.053, 0.458, -12.184], [5.896, 4.861, -12.112], [4.288, 2.892, -12.054], [6.638, 0.114, -12.032], [9.022, 0.229, -11.826], [0.029, 5.361, -10.42], [-1.538, 8.043, -10.369], [6.224, 5.339, -10.315], [4.611, 2.683, -10.228], [6.214, 0.023, -10.227], [3.125, 5.422, -10.186], [7.734, 2.699, -10.156], [1.557, 2.685, -10.117], [0.019, 0.022, -10.074], [0.013, 7.145, -9.773], [-3.078, 7.138, -9.708], [-1.527, 4.484, -9.702], [1.591, 4.49, -9.692], [6.189, 1.818, -9.648], [4.638, 4.492, -9.644], [3.078, 1.766, -9.641], [-0.014, 1.852, -9.591], [3.092, 7.169, -9.583], [0.001, 7.161, -7.837], [-3.088, 7.16, -7.797], [-1.539, 4.502, -7.789], [1.553, 4.498, -7.771], [4.668, 4.481, -7.75], [6.195, 1.797, -7.749], [3.112, 1.768, -7.747], [3.101, 7.185, -7.71], [-0.005, 1.803, -7.704], [0.008, 5.386, -7.178], [-1.541, 8.048, -7.177], [-3.093, 5.378, -7.172], [6.195, 0.003, -7.171], [1.557, 2.698, -7.178], [7.756, 2.702, -7.174], [0.015, 0.004, -7.168], [3.105, 5.382, -7.166], [4.653, 2.686, -7.156], [0.01, -0.003, -5.268], [-1.559, 2.697, -5.27], [-3.102, 5.38, -5.274], [3.11, -0.008, -5.278], [1.56, 2.695, -5.272], [0.002, 5.384, -5.278], [6.203, -0.0, -5.272], [4.656, 2.692, -5.263], [3.108, 5.378, -5.267], [3.107, 7.174, -4.686], [6.21, 1.795, -4.68], [4.66, 4.484, -4.679], [-3.103, 7.17, -4.676], [0.002, 1.797, -4.69], [-1.55, 4.485, -4.678], [0.0, 7.171, -4.673], [3.105, 1.791, -4.682], [1.555, 4.484, -4.68], [3.106, 7.173, -2.781], [6.212, 1.793, -2.781], [4.659, 4.483, -2.781], [-3.106, 7.173, -2.781], [0.0, 1.793, -2.781], [-1.553, 4.483, -2.781], [0.0, 7.173, -2.781], [3.106, 1.793, -2.781], [1.553, 4.483, -2.781], [0.0, 0.0, -2.193], [-1.553, 2.69, -2.193], [-3.106, 5.38, -2.193], [3.106, 0.0, -2.193], [1.553, 2.69, -2.193], [0.0, 5.38, -2.193], [6.212, 0.0, -2.193], [4.659, 2.69, -2.193], [3.106, 5.38, -2.193], [0.0, 0.0, -0.294], [-1.553, 2.69, -0.294], [-3.106, 5.38, -0.294], [3.106, 0.0, -0.294], [1.553, 2.69, -0.294], [0.0, 5.38, -0.294], [6.212, 0.0, -0.294], [4.659, 2.69, -0.294], [3.106, 5.38, -0.294], [3.106, 7.173, 0.294], [6.212, 1.793, 0.294], [4.659, 4.483, 0.294], [-3.106, 7.173, 0.294], [0.0, 1.793, 0.294], [-1.553, 4.483, 0.294], [0.0, 7.173, 0.294], [3.106, 1.793, 0.294], [1.553, 4.483, 0.294], [3.106, 7.173, 2.193], [6.212, 1.793, 2.193], [4.659, 4.483, 2.193], [-3.106, 7.173, 2.193], [0.0, 1.793, 2.193], [-1.553, 4.483, 2.193], [0.0, 7.173, 2.193], [3.106, 1.793, 2.193], [1.553, 4.483, 2.193], [0.0, 0.0, 2.781], [-1.553, 2.69, 2.781], [-3.106, 5.38, 2.781], [3.106, 0.0, 2.781], [1.553, 2.69, 2.781], [0.0, 5.38, 2.781], [6.212, 0.0, 2.781], [4.659, 2.69, 2.781], [3.106, 5.38, 2.781], [0.007, 0.011, 4.679], [-1.554, 2.708, 4.682], [-3.098, 5.393, 4.681], [3.105, 0.006, 4.684], [1.552, 2.698, 4.68], [-0.01, 5.393, 4.681], [6.203, 0.011, 4.679], [4.659, 2.698, 4.679], [3.105, 5.388, 4.68], [3.105, 7.193, 5.251], [6.216, 1.806, 5.27], [4.671, 4.495, 5.257], [-3.102, 7.181, 5.285], [-0.006, 1.806, 5.27], [-1.554, 4.498, 5.298], [-0.006, 7.182, 5.285], [3.106, 1.798, 5.27], [1.54, 4.496, 5.256], [3.104, 7.208, 7.134], [-0.012, 1.814, 7.165], [6.223, 1.814, 7.166], [3.106, 1.802, 7.17], [1.53, 4.505, 7.146], [4.68, 4.504, 7.147], [-3.1, 7.187, 7.2], [-0.01, 7.188, 7.2], [-1.554, 4.512, 7.225], [3.105, 5.403, 7.664], [1.544, 2.712, 7.73], [4.668, 2.711, 7.734], [-0.006, 0.022, 7.752], [6.212, 0.022, 7.753], [-1.556, 8.092, 7.807], [7.764, 2.709, 7.799], [6.202, 5.402, 7.815], [0.006, 5.403, 7.814], [3.105, 5.413, 9.498], [1.538, 2.722, 9.602], [4.678, 2.72, 9.609], [-4.672, 8.097, 9.642], [1.553, 8.095, 9.645], [-1.554, 2.72, 9.72], [-1.56, 8.101, 9.755], [6.192, 5.412, 9.788], [0.015, 5.413, 9.787], [3.099, 7.157, 10.198], [3.106, 1.906, 10.245], [1.653, 4.498, 10.242], [4.555, 4.497, 10.24], [0.022, 1.809, 10.288], [6.192, 1.804, 10.296], [-3.147, 7.237, 10.349], [0.025, 7.237, 10.344], [-1.555, 4.51, 10.376], [3.108, 3.83, 12.434], [5.464, 2.47, 12.752], [0.717, 5.208, 12.806], [0.782, 2.469, 12.722], [5.527, 5.2, 12.812], [3.108, 6.611, 12.611], [-3.918, 7.896, 12.762], [0.802, 7.915, 12.78], [-1.534, 6.551, 12.943], [-1.545, 3.826, 12.879], [7.771, 1.192, 12.938], [3.101, 1.109, 12.913], [3.103, 5.188, 14.888], [5.384, 3.83, 14.983], [0.731, 3.821, 14.987], [-3.822, 6.563, 14.979], [0.825, 6.563, 14.98], [3.053, 7.837, 15.006], [3.171, 2.544, 15.011], [-1.485, 2.534, 15.066], [0.783, 1.163, 15.039], [5.44, 1.165, 15.057], [-1.546, 5.186, 15.099], [-1.607, 7.859, 15.064], [4.276, 7.219, 17.236], [6.599, 3.193, 17.246], [-0.369, 7.214, 17.244], [1.95, 3.181, 17.246], [4.273, 4.49, 17.179], [6.615, 0.431, 17.233], [-0.344, 4.473, 17.249], [1.959, 0.442, 17.256], [1.947, 5.913, 17.198], [4.258, 1.898, 17.236], [-2.726, 5.951, 17.239], [-0.391, 1.899, 17.237], [3.062, 6.557, 19.478], [5.389, 2.531, 19.493], [-1.593, 6.579, 19.478], [0.75, 2.522, 19.486], [0.776, 5.24, 19.481], [3.106, 1.158, 19.476], [5.44, 5.205, 19.414], [7.782, 1.152, 19.446], [3.16, 3.863, 19.451], [0.82, 7.914, 19.465], [-1.495, 3.871, 19.442], [-3.836, 7.862, 19.489]]}}], "notes_on_the_results": {"notes": ["the search could add or remove atoms at the chemical potentials given, as if from a reservoir, and the interface energy includes what that gained; had the two crystals been their only source, with pure elements left over, the same cells would give 2.89 J/m², or less if those elements reacted in turn"]}, "run_times": ["structure search with the learned potential PET-MAD, 3 runs (178 to 231 atoms): 920 to 1,318 s each on 16 vCPUs (AMD EPYC).", "r²SCAN relaxation in our DFT code, 3 runs (178 to 231 atoms): 160 to 313 s each on 16 vCPUs (AMD EPYC).", "r²SCAN single point in our DFT code (178 atoms): 504 s on 16 vCPUs (AMD EPYC).", "r²SCAN single point in our DFT code, 2 runs (178 to 231 atoms): 156 to 282 s each on 16 vCPUs (AMD EPYC, Intel Xeon)."]}